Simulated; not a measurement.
{"formula": "SmRhZn", "space_group": "Pnma", "property": "electron–phonon coupling and superconductivity", "method": {"name": "Harmonic phonons and their coupling to the electrons by linear response in r²SCAN, without spin–orbit coupling, and then the isotropic Eliashberg equations, with an assumed μ* of 0.13, the conventional value (arXiv:cond-mat/9604124), which we take at the phonons' root mean square energy", "program": "our DFT code", "known_error": "In our tests on 39 superconductors it gave 0.3 to 5.5 times the measured transition temperature, and typically 1.3 times, on 20 its λ was typically 1.5 times the value inferred from experiment, and a few metals that hardly superconduct, or don't, got transitions of up to 12 K, but no crystal in those tests has 4f moments."}, "notes": ["The mesh of phonons stands for a supercell 11 Å wide. The electrons' smearing of 0.4 eV, with which the phonons were calculated, can hide a weak charge-density wave.", "The 4f moments of Sm, which would break the pairs and could remove any transition, are left out.", "A transition temperature of zero means that none was found down to 0.1 K.", "Our own script gets the gap at 0 K, which is Δ and not 2Δ, from the isotropic transition by Mitrović's fit, the coherence length from that gap, and the penetration depth from λ and the plasma energy, as means over directions for a crystal without defects.", "The remaining notes are on the crystal's structure and ground state.", "Sm is calculated as trivalent, with its 4f electrons held in the core, so their moment and levels are left out. Its PAW file is pslibrary's, regenerated with an added f projector that was set by agreement with VASP."], "caution": "Some of these results are doubtful; see the notes after them.", "structure": {"cell": {"a": 7.006, "b": 4.076, "c": 8.108}, "sites": [["Sm", "4c", 0.0375, 0.25, 0.1869], ["Rh", "4c", 0.2596, 0.25, 0.8803], ["Zn", "4c", 0.1377, 0.25, 0.5637]], "relaxed_in": "r²SCAN", "starting_structure": "a calculated one from the Materials Project"}, "values": {"electron_phonon_coupling_lambda": 0.4, "lambda_by_the_element_that_moves": {"Sm": 0.16, "Rh": 0.14, "Zn": 0.1}, "three_lowest_branches_share_of_lambda_percent": 19, "most_strongly_coupled_share_of_the_zone_that_gives_half_of_lambda_percent": 43, "superconducting_temperature_without_4f_moments_K": 0.2, "superconducting_temperature_at_other_mu_star_without_4f_moments_K": {"0.10": 0.48, "0.16": 0}, "superconducting_temperature_anisotropic_without_4f_moments_K": 0.21, "superconducting_temperature_by_mcmillans_formula_without_4f_moments_K": 0.23, "superconducting_temperature_by_allen_and_dynes_formula_without_4f_moments_K": 0.24, "superconducting_gap_without_4f_moments_meV": 0.03, "london_penetration_depth_without_4f_moments_nm": 60, "coherence_length_without_4f_moments_nm": 2400, "sommerfeld_coefficient_with_phonon_enhancement_mJ_per_K2_per_mol_of_formula_units": 4.6, "states_of_both_spins_at_fermi_level_per_eV_per_atom": 0.46, "plasma_energy_eV": 3.9, "root_mean_square_fermi_speed_1e6_m_per_s": 0.49, "coupling_weighted_logarithmic_mean_phonon_energy_meV": 11, "coupling_weighted_root_mean_square_phonon_energy_meV": 13, "lambda_times_mean_square_phonon_energy_meV2": 67, "phonon_energy_below_which_half_of_lambda_lies_meV": 12, "highest_phonon_energy_meV": 23}, "ground_state": {"method": "r²SCAN", "program": "our DFT code", "energy_above_hull_meV_per_atom": 0, "magnetic_order_without_4f_moments": "none"}, "notes_on_the_results": {"notes": ["The anisotropic transition temperature is from equations that let the gap vary over the Fermi surface, and follow the density of states away from the Fermi level. At a quarter of that temperature, the middle 90% of the states at the Fermi level have gaps of 0.027 to 0.037 meV, a spread of 32% of their mean. With a transition under 1 K, that spread is unsure, and isn't among the values.", "With an eighth of the points on the mesh for the Fermi surface, λ comes out 3% lower, and the transition within 0.1 K. The full mesh's density of states is within 3% of the converged one. The phonons' own mesh wasn't refined. The phonons were calculated directly at only some of the wavevectors that would double the primitive cell, so an instability there could be missed. They are only interpolated at q = (0, 0, 0.5), q = (0, 0.5, 0.5), q = (0.5, 0, 0.5) and q = (0.5, 0.5, 0.5) in the reciprocal axes of the cell that is given."]}, "run_times": {"this_property": ["Our DFT code, r²SCAN single point, 2 runs (12 atoms): 11 s (54 k-points) and 50 s (360 k-points) on 4 vCPUs (Intel Xeon).", "Our DFT code, r²SCAN relaxation (12 atoms, 168 k-points, 2 steps): 19 s on 16 vCPUs (AMD EPYC).", "Our DFT code, r²SCAN DFPT electron–phonon coupling with its ground state, Boltzmann resistivity and Eliashberg equations (12 atoms, 216 k-points, 8-point q-mesh, 4,096-point fine k- and q-mesh): 2.4 h on 60 vCPUs (Intel Xeon).", "Together these used 145 vCPU-hours."]}}